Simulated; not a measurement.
{"formula": "Y3RuPt2", "space_group": "P4/mmm", "property": "optical response and colour of a metal", "method": {"name": "r²SCAN", "program": "dft", "known_error": "In our tests on 21 metals, its reflectance near 633 nm missed the measured one by 4 percentage points in the median, but by 19 to 28 in copper, TiN and AuAl₂, and in an earlier test by 38 in VN."}, "notes": ["The spectrum is that of independent particles, without local fields or spin–orbit coupling. The free electrons' damping isn't calculated, but taken as 0.1 eV. The transitions between bands are smeared by 0.1 eV, and their lifetimes, which would smooth peaks and dips, are left out.", "A reflectance is a flat surface's at normal incidence, and the colour is that of its mirror reflection in daylight. They and ε are means over polarisations. The film is free-standing and has that mean ε, and the sunlight is AM1.5G. The sphere is far smaller than the wavelength, and a value for a range is a mean over photon energy.", "The lowest plasmon is taken as the first energy at which ε₁ rises through zero with an ε₂ under 2, or under 5 if that zero is sharp. The strongest peak of energy loss can lie far higher. Over 8 eV ε₁ often grazes zero, so the plasmon can be many eV wide, and another zero could have counted. Its energy hasn't been tested against measurement."], "structure": {"cell": {"a": 3.444, "c": 10.388}, "sites": [["Y", "1a", 0, 0, 0], ["Y", "2g", 0, 0, 0.3396], ["Ru", "1d", 0.5, 0.5, 0.5], ["Pt", "2h", 0.5, 0.5, 0.1677]], "relaxed_in": "r²SCAN", "starting_structure": "a calculated one from the Alexandria database"}, "values": {"unscreened_plasma_energy_of_free_electrons_eV": 5.15, "least_unscreened_plasma_energy_over_polarisations_eV": 4.56, "polarisation_of_plasmon_and_onset": "along c", "lowest_plasmon_eV": 11.54, "interband_onset_eV": null, "reflectance_percent": {"450 nm": 43, "550 nm": 52, "633 nm": 62, "650 nm": 62}, "permittivity_at_633_nm": {"ε1": -6.8, "ε2": 14}, "interband_ε2": {"0.5 eV": 62, "0.75 eV": 43, "1 eV": 34, "1.25 eV": 26, "1.5 eV": 20, "2 eV": 13, "3 eV": 7.3, "5 eV": 9.5}, "plasmonic_quality_−ε1/ε2_at_633_nm": 0.47, "colour_CIELAB": {"L*": 78, "a*": 3, "b*": 12, "C*": 12}, "sunlight_absorbed_by_an_opaque_piece_percent": 38, "daylight_through_a_10_nm_film_percent": 36, "width_of_hyperbolic_range_eV": 0.0, "absorption_of_a_small_sphere_in_water_um2_per_um3": {"400 to 700 nm": 25, "700 to 1350 nm": 5.0}, "mean_interband_ε2_from_800_to_2500_nm": 35}, "ground_state": {"method": "r²SCAN", "program": "dft", "energy_above_hull_meV_per_atom": 30, "magnetic_order": "none"}, "notes_on_the_results": {"notes": ["The free electrons' plasma energy is 5.15 eV (4.6 across c and 6.2 along c). The plasmon is given for light polarised along c, where the crystal conducts best. That polarisation's ε₁ first rises through zero at 2.68 eV, but with an ε₂ of 7.0 that is too damped to count as a plasmon. The lowest zero that is sharp, or has little loss, is the plasmon at 11.54 eV.", "Up to 8 eV, the mean ε₂ of the transitions between bands has a local peak of 11 at 4.1 eV. For light polarised along c, the ε₂ of the transitions between bands is already over 1 at 0.3 eV, the lowest energy that is looked at, so no onset is given. A clear window, in which it stays under 1 just above the plasmon, is looked for only where the plasmon lies under 5 eV.", "At 633 nm, depending on the polarisation, it reflects 60% across c and 65% along c, a contrast of 5 points.", "Between 0.5 and 5 eV, a small sphere of it in water absorbs with its most prominent peak at 2.91 eV, where its cross-section for each volume is 34 μm² per μm³ and ε is −0.88 + 8.1i for the polarisation that absorbs most. By 5 eV that cross-section has risen further, to 46. The sphere's plasmon needs ε₁ near −3.5 and a small ε₂.", "From 4.34 eV to 4.86 eV, ε₁ is negative for one polarisation and positive for another, and that is the widest of several such stretches. But to count as hyperbolic it has to be larger in size than ε₂ in both, and no such range is 0.05 eV wide. Within that stretch it comes nearest at 4.40 eV, where ε is 1.4 + 10i across c and −1.7 + 13i along c."]}, "run_times": {"this_property": ["r²SCAN single point with independent-particle optics (6 atoms, 486 k-points, 110 bands, k·p interpolation between the k-points): 89 s on 4 vCPUs (AMD EPYC)."]}}